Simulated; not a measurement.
{"fragment": "COOH", "formula": "CHO2", "covered_by": "dmpd*, 2 in the cell, or 1.3 a nm²", "abbreviations": {"dmpd": "2,4-dimethylpentadienyl, C7H11"}, "face": "Ru(0001)", "about": "Part of a network of reactions for the thermal atomic layer deposition of Ru on itself. The slab was cut from the crystal at rev-vdW-DF2's lattice (a = 2.711, c = 4.276 Å), and is 6.4 Å thick, with its lowest 50% of atoms held. In rev-vdW-DF2's tests of this slab with Cl, CO and an adatom, a finer k-mesh than the energies' moved an energy of adsorption by up to 0.01 eV (0.5%), a wider cell (where the site was the same) by 0.01 eV (0.6%), and more held layers by 0.07 eV (3.3%), where the percentages are of those energies' mean size.", "method": "Plane-wave PAW DFT in our DFT code. rev-vdW-DF2 made the structures and vibrations, from starts that learned potentials proposed, and r²SCAN+rVV10, optB88-vdW and RPBE are single points on those structures. optB88-vdW is close kin to rev-vdW-DF2, so their agreement shows little. RPBE has no dispersion, so it binds large fragments too weakly, to the slab and to each other. A star marks what is adsorbed. Energies are electronic, with no zero-point energy unless they say so. PET-MAD ran with D3 dispersion. The slab is Ru100, with its lowest 50 atoms held, in a cell of 1.59 nm² by 25 Å, with a dipole correction. Its k-mesh is 2×2 shifted for structures and 3×3 shifted for energies, which are extrapolated from a Gaussian smearing of 0.2 eV. Each energy had a search for lower electronic states. rev-vdW-DF2's also tested for a magnet, and the other methods have spin only where it found one. In a bond or a structure the slab's atoms are marked (s) and the layer's (l), and z is from the slab's highest atom under the layer alone. Atoms count as bonded within 1.22 times the sum of their covalent radii plus 0.1 Å, and hollows of different stacking aren't told apart. Wavenumbers are with the slab held still, so by the reduced mass the stretch of a bond to one of its atoms is too low, by up to about half where that atom is much the lighter. The layer is held still too, so the stretch of a heavy atom's bond to one of its light atoms can be several times too low. The layer's copies are spectators, and whatever the equation names is added to them. Every structure has that same count, which stay whole on the slab but are arranged anew, and its energy is taken against the layer alone, as its own search arranged it, which needn't be the lowest way. What is added can squeeze the spectators into the rest of a small cell, which can cost more than on a wide face at this coverage. Only a metal atom that is added, bare or in a complex, may bond to spectators, and not if one of its ligands is their like. Any other bond to one counts as another species, and so as another step. Whether such a layer would form, or last at a process's temperature, isn't tested here.", "the_layer_alone_in_rev-vdW-DF2": {"copies_by_their_bonds": {"C to 1 Ru (×3); C to 3 Ru (×2); H to 1 Ru": 2}}, "known_errors": ["Against 9 binding energies of H, O and small molecules on Ru, Rh and Ir, derived from measurements, the mean absolute error was 0.33 eV (29% of the mean size) in rev-vdW-DF2, 0.49 (43%) in r²SCAN+rVV10, 0.33 (29%) in optB88-vdW and 0.29 (25%) in RPBE. In rev-vdW-DF2, all of them were too strong. RPBE's error is mostly that of NH₃ and two alkanes, which it binds too weakly or not at all. In rev-vdW-DF2, 7 differences between them of over 0.2 eV (0.61 on average) were 25% off, and 100% had the right sign. So rev-vdW-DF2 missed our pass mark (0.2 eV and 25%, with differences under 50% off and 85% right in sign). Trends between faces are barely tested. No measured case had a halogen, a precursor or a large ligand, or was on Mo or a compound.", "That check is of clean faces. Among spectators only two values were checked, water's binding among O on Ru and CO's barrier to burning among O on Rh (with 0.44 of a layer, against the measured 0.5), and the mean absolute error was 0.18 eV (20% of the mean size) in rev-vdW-DF2, 0.33 (37%) in r²SCAN+rVV10, 0.18 (21%) in optB88-vdW and 0.27 (30%) in RPBE. These are too few for a pass.", "A lower arrangement may exist. A fragment that is no step's reactant has seldom had such a start.", "Of 161 random states and tops on covered faces, a search twice as long from another seed found one lower by over 0.1 eV for 29 (18%), by 1.12 eV at most, and only a higher one for 25. It found one for 1 of the 2 that had none.", "In 14 random cases with no spin in the narrower cells, VASP's r²SCAN+rVV10 gave the saddles' heights over their two ends within 0.008 eV of this program's on average (1.0% of their mean size), and 0.04 eV at worst."], "search": "The learned potential PET-MAD relaxed 73 starts, and then 32 changes to the lowest. Some were set aside, as a spectator broke up (2 starts); it broke up (1 start). Another learned potential relaxed the lowest again. DFT relaxed 4 of the proposed structures.", "reaction": "2 H2O(g) + CH4(g) → COOH* + 3.5 H2(g)", "its_energy_eV": {"covered": {"rev-vdW-DF2": 0.96, "r²SCAN+rVV10": 1.03, "optB88-vdW": 0.91, "RPBE": 1.86, "range": "0.95 eV, 80% of their mean size (0.12 eV without RPBE)", "signs": "agree"}, "clean": {"rev-vdW-DF2": 1.01, "r²SCAN+rVV10": 1.11, "optB88-vdW": 0.96, "RPBE": 1.88}}, "rise_from_the_clean_face_eV": {"rev-vdW-DF2": -0.05, "r²SCAN+rVV10": -0.07, "optB88-vdW": -0.05, "RPBE": -0.01, "range": "0.06 eV, of values near zero (0.02 eV without RPBE)", "signs": "too near zero to tell"}, "in_rev-vdW-DF2": {"bonded": "O to 1 Ru; C to 1 Ru", "bonded_on_the_clean_face": "O to 1 Ru; C to 1 Ru", "bonds_to_the_slab_Å": {"O1–Ru(s)": [2.17], "C2–Ru(s)": [2.03]}, "own_bonds_Å": {"O1–C2": 1.27, "C2–O3": 1.35, "O3–H4": 0.98}, "bader_charge_e": -0.46, "bader_charges_e": {"O1": -1.11, "C2": 1.17, "O3": -1.08, "H4": 0.56}, "work_function_eV": {"the_layer_alone": 3.85, "with_it": 3.97}, "wavenumbers_cm-1": "51 118 150 250 342 473 579 689 1092 1207 1418 3525", "to_the_nearest_spectators_Å": ["H4–H(l) 2.69", "O1–H(l) 3.77"], "structure_Å": "O1 0.00 0.00 1.96; C2 -0.60 -1.11 1.80; O3 -0.89 -1.77 2.94; H4 -1.32 -2.60 2.65; Ru(s) 0.28 0.50 -0.13; Ru(s) -1.07 -1.80 -0.05; H(l) -3.27 -4.45 2.84; H(l) 3.66 0.89 2.08"}, "notes": ["Some of the clean face's values are from a cell of another width."], "run_times": ["a search for a fragment's layers with the learned potential PET-MAD (244 atoms): 5,777 s on 16 vCPUs (AMD EPYC).", "anneals by molecular dynamics, and relaxations with a learned potential, and not DFT (136 atoms): 109 s on one shared H100.", "relaxations with a learned potential, and not DFT, 2 runs (136 to 140 atoms): 1 to 2 s each on one shared H100.", "rev-vdW-DF2 relaxation of a slab in our DFT code, 8 runs (136 to 140 atoms): 282 to 449 s each on 16 vCPUs (AMD EPYC, Intel Xeon).", "rev-vdW-DF2 single point on a slab in our DFT code, with a search for lower electronic states, 4 runs (136 to 140 atoms): 92 to 1,128 s each on 16 vCPUs (AMD EPYC).", "a search for a fragment's poses with the learned potential PET-MAD (104 atoms): 451 s on 16 vCPUs (AMD EPYC).", "a search for a fragment's poses among spectators with the learned potential PET-MAD (140 atoms): 547 s on 16 vCPUs (Intel Xeon).", "r²SCAN+rVV10 single point on a slab in our DFT code, with a search for lower electronic states, 2 runs (136 to 140 atoms): 489 to 774 s each on 16 vCPUs (AMD EPYC, Intel Xeon).", "optB88-vdW single point on a slab in our DFT code, with a search for lower electronic states, 2 runs (136 to 140 atoms): 111 to 145 s each on 16 vCPUs (AMD EPYC).", "RPBE single point on a slab in our DFT code, with a search for lower electronic states, 2 runs (136 to 140 atoms): 95 to 117 s each on 16 vCPUs (AMD EPYC).", "rev-vdW-DF2 force constants of an adsorbate by finite differences in our DFT code (140 atoms): 2,109 s on 16 vCPUs (Intel Xeon)."]}